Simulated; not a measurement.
{"formula": "Ca6N3I2Cl", "space_group": "P-3m1", "property": "band gap", "method": {"name": "HSE06, without phonons or spin–orbit coupling, but for the values that name the coupling", "program": "dft", "known_error": "In our tests on 150 semiconductors to which it gave 1 to 4 eV, HSE06 missed the measured gap by 0.3 eV on average, and was up to about 1 eV too narrow in ionic ones."}, "notes": ["The change that spin–orbit coupling makes to the gap is from HSE06 made self-consistent with it.", "In our tests on 16 gaps under 4 eV, HSE06 with the coupling was 0.2 eV narrower than measured on average, and it can be 1 eV narrower in an ionic crystal."], "values": {"band_gap_eV": 3.35, "gap_type": "indirect", "valence_top_at": "Γ", "conduction_bottom_at": "M", "least_direct_gap_eV": 3.49, "least_direct_gap_at": "Γ", "band_gap_with_spin_orbit_eV": 3.12, "least_direct_gap_with_spin_orbit_eV": 3.26}, "structure": {"cell": {"a": 3.757, "c": 21.087}, "sites": [["Ca", "2c", 0, 0, 0.2895], ["Ca", "2d", "1/3", "2/3", 0.0569], ["Ca", "2d", "1/3", "2/3", 0.5965], ["N", "1a", 0, 0, 0], ["N", "2d", "1/3", "2/3", 0.3466], ["I", "2d", "1/3", "2/3", 0.8268], ["Cl", "1b", 0, 0, 0.5]], "relaxed_in": "r²SCAN", "starting_structure": "a calculated one, made by putting other elements into a structure from the Materials Project or the Crystallography Open Database and relaxing it with the learned potential PET-OMat"}, "ground_state": {"method": "r²SCAN", "program": "dft", "energy_above_hull_meV_per_atom": 9, "band_gap_eV": 2.7, "band_gap_with_spin_orbit_eV": 2.53, "magnetic_order": "none"}, "run_times": {"this_property": ["HSE06 single point with band energies, 2 runs (12 atoms): 9 s (25 k-points, bands at 1 k-point) and 18 s (36 k-points, bands at 5 k-points) on 16 vCPUs (AMD EPYC).", "HSE06+SOC single point with band energies (12 atoms, 25 k-points, bands at 1 k-point): 63 s on 16 vCPUs (AMD EPYC).", "Together these used 24 vCPU-minutes."]}}